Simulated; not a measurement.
{"material": "Os(0001) on La-ended La₂SiO₅(010) (X1 oxyorthosilicate structure)", "family": "metal films on oxides and halides", "design": {"metal": "Os(0001)", "substrate": "La2SiO5(010):La"}, "interface": "Os(0001) on La-ended La₂SiO₅(010) (X1 oxyorthosilicate structure)", "metal_structure": "hcp", "model": "A clean film on a clean face, at 0 K. It is strained to a common cell with at least six of its atoms to a layer, and never to a smaller one or a multiple of that, even where the two lattices match, so it usually meets the face at many different sites. The work of adhesion is the work to part them, or twice the metal's surface energy if that is less. The contact angle follows from it by the Young–Dupré equation.", "method": "r²SCAN+rVV10 with PAW at 450 eV, in the DFT code. The learned potential PET-MAD searched for the face's reconstruction and the film's placing, and DFT relaxed the lowest that it found, with the ceramic's lower half held and the film's outer layers rigid. There is no dipole correction. Each material's crystal and surface energy, and an insulator's band edges, were calculated once beforehand, and aren't among this design's timed runs.", "check_against_measurements": {"summary": "The work of adhesion was compared with published wetting, mostly read at second hand (Harding 1970, Ogino 1973, Li 1992, Gladkikh 2015, and others). Nearly all is of liquid drops, whose works were divided by 0.78, the median ratio of the liquids' measured tensions to the calculated surface energies. On 46 pairs, changes were 0.73 J/m² off, against 0.84 for predicting none, but changes of substrate alone were no better than predicting none, and Fe, Co and Ni on silica came out about 1 J/m² too low. So the least change is supported only for a change of metal. A single contact angle, fitted to all pairs, does better, at 0.60. Pairs that reacted in the laboratory were left out, though some are allowed here, such as Ti on MgO. The angle was not scored, and the height and the barrier are unchecked. Three pairs that were found later, on Y₂O₃ and BaTiO₃, were missed by 0.4 to 0.6 J/m², and leave those figures nearly as they are. Only 16 of the listed crystals were compared, so the rest are unchecked, as are films of Sb, Bi and compounds.", "properties": {"work of adhesion": {"bar": "missed, with an error in a change of 0.73 J/m² where at most 0.45 was allowed, and 73% of signs right where 80% were needed", "least_change_taken_as_resolved": "0.8 J/m²"}}, "failed": {"a work of adhesion's change between two substrates": "an error in a change of 0.68 J/m², against a bar of 0.45 and 0.60 for predicting no change"}}, "warnings": ["This face's ending names its highest atoms, or an ionic crystal's highest cation, which needn't make up its whole outer plane."], "work_of_adhesion_J_per_m2": 1.11, "work_to_part_J_per_m2": 1.11, "work_to_part_before_sides_relax_J_per_m2": 1.73, "work_to_part_by_PET_MAD_J_per_m2": 0.74, "given_back_as_sides_relax_J_per_m2": {"film": 0.13, "ceramic": 0.49}, "contact_angle_degrees": 134, "metal_surface_energy_J_per_m2": 3.64, "ceramic_surface_energy_mean_of_both_faces_J_per_m2": 1.41, "first_layer_above_highest_ceramic_atom_angstrom": 2.09, "first_layer_to_nearest_ceramic_atom": {"Os–La": {"least_angstrom": 2.83, "mean_angstrom": 3.56, "film_atoms": 10, "film_atoms_near_the_least": 2, "near_means_within_angstrom": 0.35}, "Os–O": {"least_angstrom": 2.03, "mean_angstrom": 3.02, "film_atoms": 10, "film_atoms_near_the_least": 3, "near_means_within_angstrom": 0.35}, "Os–Si": {"least_angstrom": 4.76, "mean_angstrom": 5.62, "film_atoms": 10, "film_atoms_near_the_least": 1, "near_means_within_angstrom": 0.35}}, "in_the_top_angstrom_of_a_cell_of_the_bare_face": "2 La and 4 O", "area_angstrom2": 61.9, "film_principal_strains": [-0.0138, -0.0275], "angle_as_laid_between_film_shortest_in_plane_bond_and_face_shortest_repeat_degrees": 19.3, "k_mesh": [4, 3, 1], "electron_barrier_with_HSE06_edges_eV": 2.59, "ceramic_HSE06_gap_on_its_mesh_eV": 6.28, "barrier_range_over_the_middle_atoms_eV": 0.76, "barrier_definition": "The bulk's HSE06 conduction edge, lined up on the electrostatic potential at the slab's middle atoms, less the slab's r²SCAN+rVV10 Fermi level. The range is the span of those atoms' line-ups. That span is between single sites of a thin, relaxed slab, and isn't the mean's error. In 173 test designs the innermost atoms alone moved the mean by at most about 0.25 eV.", "bulk_HSE06_and_r2SCAN_edges_seconds_on_16_CPUs": 377, "crystals": ["La₂SiO₅ is indexed in P21/c, with a = 9.288 Å, b = 7.463 Å, c = 7.031 Å, β = 108.5°, as DFT relaxed it. It started from the Materials Project's entry mp-5152, which PET-MAD relaxed first."], "structure_relaxed_by_PET_MAD": {"cell_angstrom": [[7.031, 0.0, 0.0], [2.953, 8.806, 0.0], [0.0, 0.0, 34.347]], "elements": ["La", "O", "O", "La", "O", "O", "La", "O", "O", "La", "Si", "O", "O", "O", "O", "Si", "La", "O", "O", "La", "O", "O", "La", "O", "O", "La", "Si", "O", "O", "O", "O", "Si", "La", "O", "O", "La", "O", "O", "La", "O", "O", "La", "Si", "O", "O", "O", "O", "Si", "La", "O", "O", "La", "O", "O", "La", "O", "O", "La", "Si", "O", "O", "O", "O", "Si", "Os", "Os", "Os", "Os", "Os", "Os", "Os", "Os", "Os", "Os", "Os", "Os", "Os", "Os", "Os", "Os", "Os", "Os", "Os", "Os", "Os", "Os", "Os", "Os", "Os", "Os", "Os", "Os", "Os", "Os", "Os", "Os", "Os", "Os", "Os", "Os", "Os", "Os", "Os", "Os"], "positions_angstrom": [[3.365, 4.662, 19.742], [5.562, 5.67, 20.044], [1.09, 4.492, 20.25], [5.343, 7.92, 19.642], [4.103, 0.627, 18.769], [3.086, 7.01, 20.046], [8.905, 7.7, 18.153], [4.608, 3.26, 18.099], [2.114, 5.403, 17.824], [6.889, 4.487, 18.356], [4.439, 1.705, 17.622], [6.682, 6.868, 17.662], [4.276, 7.8, 17.356], [5.793, 1.151, 16.879], [3.273, 1.772, 16.451], [5.502, 7.034, 16.515], [3.026, 4.214, 16.056], [7.789, 3.364, 16.147], [5.189, 5.5, 16.075], [0.988, 0.97, 15.77], [9.292, 7.982, 15.106], [5.836, 7.971, 15.252], [4.509, 0.956, 14.375], [1.85, 5.441, 14.252], [4.358, 3.355, 14.218], [6.562, 4.314, 14.308], [9.072, 7.016, 13.839], [6.714, 1.808, 13.787], [2.143, 1.171, 13.533], [7.807, 7.579, 12.971], [3.27, 6.98, 12.754], [0.895, 1.774, 12.667], [3.38, 4.519, 12.341], [5.646, 5.406, 12.32], [8.11, 3.354, 12.268], [5.482, 7.832, 12.122], [4.041, 0.889, 11.376], [0.614, 0.857, 11.379], [9.002, 7.651, 10.564], [4.752, 3.325, 10.448], [2.148, 5.282, 10.501], [6.888, 4.609, 10.467], [4.402, 1.766, 10.079], [6.78, 7.083, 9.864], [4.339, 7.59, 10.015], [5.58, 0.983, 9.232], [3.207, 1.915, 8.947], [5.432, 7.104, 8.93], [3.194, 4.381, 8.369], [7.787, 3.578, 8.479], [5.388, 5.584, 8.367], [0.941, 1.282, 8.968], [2.572, 6.842, 8.183], [5.32, 8.224, 7.728], [4.588, 0.858, 6.802], [2.102, 5.086, 6.354], [4.977, 3.192, 6.811], [6.723, 4.484, 6.644], [2.289, 6.706, 6.583], [7.289, 0.803, 6.786], [2.617, 0.568, 5.5], [7.977, 7.459, 6.141], [3.69, 7.233, 5.8], [4.414, 8.622, 6.276], [7.091, 10.157, 22.37], [9.07, 11.889, 22.366], [8.568, 14.55, 22.229], [11.624, 11.014, 22.373], [11.079, 13.636, 22.251], [10.556, 16.364, 22.353], [13.623, 12.741, 22.446], [13.063, 15.527, 22.253], [9.6, 9.311, 22.357], [15.077, 17.257, 22.439], [8.094, 8.985, 24.487], [10.09, 10.751, 24.488], [9.576, 13.412, 24.424], [12.61, 9.886, 24.514], [12.067, 12.527, 24.481], [11.579, 15.145, 24.423], [7.588, 11.624, 24.517], [14.094, 14.306, 24.438], [13.55, 16.907, 24.487], [9.062, 16.01, 24.467], [7.085, 10.166, 26.692], [9.081, 11.927, 26.692], [8.561, 14.569, 26.692], [11.599, 11.047, 26.692], [11.078, 13.689, 26.692], [10.558, 16.33, 26.692], [13.596, 12.808, 26.692], [13.075, 15.45, 26.692], [9.602, 9.286, 26.692], [15.072, 17.211, 26.692], [8.097, 8.992, 28.847], [10.094, 10.753, 28.847], [9.574, 13.395, 28.847], [12.611, 9.873, 28.847], [12.091, 12.514, 28.847], [11.57, 15.156, 28.847], [7.577, 11.634, 28.847], [14.088, 14.276, 28.847], [13.567, 16.918, 28.847], [9.053, 16.037, 28.847]]}, "structure_relaxed_by_DFT": {"cell_angstrom": [[7.031, 0.0, 0.0], [2.953, 8.806, 0.0], [0.0, 0.0, 34.347]], "elements": ["La", "O", "O", "La", "O", "O", "La", "O", "O", "La", "Si", "O", "O", "O", "O", "Si", "La", "O", "O", "La", "O", "O", "La", "O", "O", "La", "Si", "O", "O", "O", "O", "Si", "La", "O", "O", "La", "O", "O", "La", "O", "O", "La", "Si", "O", "O", "O", "O", "Si", "La", "O", "O", "La", "O", "O", "La", "O", "O", "La", "Si", "O", "O", "O", "O", "Si", "Os", "Os", "Os", "Os", "Os", "Os", "Os", "Os", "Os", "Os", "Os", "Os", "Os", "Os", "Os", "Os", "Os", "Os", "Os", "Os", "Os", "Os", "Os", "Os", "Os", "Os", "Os", "Os", "Os", "Os", "Os", "Os", "Os", "Os", "Os", "Os", "Os", "Os", "Os", "Os"], "positions_angstrom": [[3.351, 4.693, 19.696], [5.576, 5.665, 20.03], [1.063, 4.51, 20.228], [5.349, 7.903, 19.587], [4.132, 0.61, 18.739], [3.077, 7.034, 19.999], [8.89, 7.692, 18.08], [4.602, 3.265, 18.066], [2.081, 5.398, 17.781], [6.88, 4.48, 18.308], [4.448, 1.702, 17.604], [6.664, 6.851, 17.604], [4.264, 7.804, 17.294], [5.803, 1.167, 16.844], [3.268, 1.754, 16.441], [5.488, 7.028, 16.458], [3.029, 4.192, 16.048], [7.786, 3.346, 16.146], [5.168, 5.487, 16.039], [0.984, 0.964, 15.747], [9.252, 7.974, 15.116], [5.827, 7.952, 15.184], [4.511, 0.948, 14.369], [1.837, 5.429, 14.252], [4.35, 3.352, 14.195], [6.561, 4.304, 14.298], [9.061, 7.007, 13.841], [6.712, 1.808, 13.782], [2.142, 1.167, 13.527], [7.81, 7.573, 12.95], [3.275, 6.977, 12.769], [0.895, 1.774, 12.667], [3.38, 4.519, 12.341], [5.646, 5.406, 12.32], [8.11, 3.354, 12.268], [5.482, 7.832, 12.122], [4.041, 0.889, 11.376], [0.614, 0.857, 11.379], [9.002, 7.651, 10.564], [4.752, 3.325, 10.448], [2.148, 5.282, 10.501], [6.888, 4.609, 10.467], [4.402, 1.766, 10.079], [6.78, 7.083, 9.864], [4.339, 7.59, 10.015], [5.58, 0.983, 9.232], [3.207, 1.915, 8.947], [5.432, 7.104, 8.93], [3.194, 4.381, 8.369], [7.787, 3.578, 8.479], [5.388, 5.584, 8.367], [0.941, 1.282, 8.968], [2.572, 6.842, 8.183], [5.32, 8.224, 7.728], [4.588, 0.858, 6.802], [2.102, 5.086, 6.354], [4.977, 3.192, 6.811], [6.723, 4.484, 6.644], [2.289, 6.706, 6.583], [7.289, 0.803, 6.786], [2.617, 0.568, 5.5], [7.977, 7.459, 6.141], [3.69, 7.233, 5.8], [4.414, 8.622, 6.276], [7.098, 10.16, 22.339], [9.07, 11.901, 22.354], [8.572, 14.558, 22.207], [11.621, 11.022, 22.354], [11.081, 13.661, 22.231], [10.565, 16.371, 22.337], [13.625, 12.747, 22.405], [13.067, 15.54, 22.226], [9.599, 9.321, 22.344], [15.085, 17.264, 22.393], [8.1, 8.984, 24.459], [10.096, 10.761, 24.459], [9.582, 13.413, 24.419], [12.613, 9.886, 24.474], [12.088, 12.538, 24.456], [11.574, 15.157, 24.414], [7.591, 11.648, 24.472], [14.094, 14.3, 24.419], [13.569, 16.921, 24.458], [9.066, 16.031, 24.444], [7.093, 10.172, 26.624], [9.09, 11.933, 26.624], [8.569, 14.575, 26.624], [11.607, 11.052, 26.624], [11.087, 13.694, 26.624], [10.566, 16.336, 26.624], [13.604, 12.814, 26.624], [13.083, 15.455, 26.624], [9.61, 9.291, 26.624], [15.08, 17.216, 26.624], [8.106, 8.998, 28.78], [10.102, 10.759, 28.78], [9.582, 13.401, 28.78], [12.62, 9.878, 28.78], [12.099, 12.52, 28.78], [11.579, 15.162, 28.78], [7.585, 11.639, 28.78], [14.096, 14.281, 28.78], [13.576, 16.923, 28.78], [9.062, 16.042, 28.78]]}, "notes_on_the_results": {"warnings": ["The ceramic's top, from which the height is taken, is at its highest O, and 0.46 Å above the bare face's. Of the atoms in its outer 1 Å, 3 of 4 O have risen by 0.27 to 0.47 Å and 1 of 2 La has risen by 0.14 Å. The rest have kept their heights within 0.1 Å."]}, "run_times": ["search of a film's placings with PET-MAD (104 atoms): 91 s on 16 vCPUs (AMD EPYC).", "r²SCAN+rVV10 relaxation of a slab, 5 runs (40 to 104 atoms): 47 to 825 s each on 16 vCPUs (AMD EPYC, Intel Xeon).", "r²SCAN+rVV10 levels of a slab (104 atoms): 91 s on 16 vCPUs (AMD EPYC)."]}